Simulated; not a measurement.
{"formula": "BaSr3Zr4O12", "space_group": "Pm", "property": "spontaneous polarisation and its reversal", "method": {"name": "r²SCAN, by the Berry phase along a path from a relaxed non-polar structure, at 0 K", "program": "The DFT code, with our own scripts for that structure, the path, the branch and the barrier", "known_error": "In our tests on 22 ferroelectric phases, the polarisation at 0 K was typically 28% from the one measured at finite temperature and usually too high, by half or more in all five with barriers under 5 meV per atom. At worst it was 6.6 times the measured one in SrBi₂Ta₂O₉ and 3.5 times in Sn₂P₂S₆, or 1.9 and 2.3 times other published values, which we took up only after seeing those misses. No measurement tests the barrier or the field."}, "notes": ["The polarisation is the change from the reference, a non-polar structure halfway to the reversed crystal, on the one branch that the Berry phase follows over 6 points of a path from there to the crystal, which are interpolated and not relaxed. It is the charge that this route carries, and one that moves other atoms, or turns whole molecules, can give another size or the opposite sign.", "The components add as vectors along the cell's oblique axes, and so aren't projections.", "The reference was relaxed with its symmetry held, and is given with its own axes, origin and order of sites.", "The reference is the top of the path. Another route could be easier.", "The ideal field comes from the path's steepest slope of the energy against the polarisation, with the whole crystal turning over at once. Real crystals switch at far lower fields, by moving the walls between domains, if they don't break down first.", "Of three far references that were found, DFT was given only the two that a learned potential, PET-OMat, chose after relaxing each itself. No value here is the potential's.", "References were sought only in the crystal's primitive cell. An antipolar order that needs a larger cell wasn't tried, and could lie far lower, even below the crystal.", "The remaining notes are on the crystal's structure and ground state.", "The gap in r²SCAN is typically 20 to 30% too narrow, by our tests."], "caution": "Some of these results are doubtful; see the notes after them.", "structure": {"cell": {"a": 5.845, "b": 8.259, "c": 5.862, "beta": 90.18}, "sites": [["Ba", "1a", 0.0002, 0, 0.0014], ["Sr", "1a", 0.4896, 0, 0.4873], ["Sr", "1b", 0.4981, 0.5, 0.5337], ["Sr", "1b", 0.9905, 0.5, 0.0411], ["Zr", "2c", 0.4952, 0.2531, 0.0117], ["Zr", "2c", 0.9963, 0.2524, 0.5154], ["O", "1a", 0.5437, 0, 0.0366], ["O", "1a", 0.9279, 0, 0.5099], ["O", "1b", 0.064, 0.5, 0.5087], ["O", "1b", 0.4231, 0.5, 0.9853], ["O", "2c", 0.2226, 0.2294, 0.2386], ["O", "2c", 0.2803, 0.2126, 0.7285], ["O", "2c", 0.7212, 0.2909, 0.2878], ["O", "2c", 0.7764, 0.2862, 0.7926]], "relaxed_in": "r²SCAN", "starting_structure": "a calculated one from the Materials Project"}, "values": {"spontaneous_polarisation_μC_per_cm2": 3.0, "switching_barrier_upper_bound_meV_per_atom": 11.5, "polar_well_depth_upper_bound_meV_per_atom": 11.5, "ideal_switching_field_upper_bound_MV_per_cm": 66.9, "its_components_along_the_axes_μC_per_cm2": {"a": -1.1, "c": 2.8}, "quanta_between_branches_μC_per_cm2": {"a": 33.1, "c": 33.2}, "shifts_along_the_polarisation_Å": {"Ba": -0.06, "Sr1": -0.11, "Sr2": 0.12, "Sr3": 0.18, "Zr1": 0.01, "Zr2": 0.02, "O1": 0.03, "O2": 0.15, "O3": -0.16, "O4": 0.02, "O5": 0.08, "O6": 0.12, "O7": -0.18, "O8": -0.04}, "reference_band_gap_eV": 3.79, "reference_energy_above_the_crystal_meV_per_atom": 11.5, "reference_structure": {"space_group": "Cmmm", "cell": {"a": 8.216, "b": 8.243, "c": 8.39}, "sites": [["Ba", "2a", 0, 0, 0], ["Sr", "2b", 0.5, 0, 0], ["Sr", "2c", 0.5, 0, 0.5], ["Sr", "2d", 0, 0, 0.5], ["Zr", "8m", 0.25, 0.25, 0.252], ["O", "4e", 0.25, 0.25, 0], ["O", "4f", 0.25, 0.25, 0.5], ["O", "8n", 0, 0.2038, 0.2593], ["O", "8o", 0.2991, 0, 0.2486]]}}, "ground_state": {"method": "r²SCAN", "program": "dft", "energy_above_hull_meV_per_atom": 9, "magnetic_order": "none"}, "notes_on_the_results": {"notes": ["The shifts of the crystal's sites run from the reference to the crystal, and are measured from the mean of the O atoms. The largest shift in any direction is 0.46 Å, of O.", "The path has a gap at every point that was calculated.", "The search went on to far references, which take a large shear, or a shift of over 1.2 Å for some atom or 0.56 Å as a root mean square. Their paths' values are printed only for comparison, since a real crystal may well not switch by so long a route.", "A far one, in space group P2/m, lies 376 meV per atom above the crystal. Its unrelaxed path's barrier is 376 meV per atom, and it carries 49.8 μC/cm².", "A far one, in space group P2/m, lies 422 meV per atom above the crystal. Its unrelaxed path's barrier is 422 meV per atom, and it carries 3.0 μC/cm²."]}, "run_times": {"this_property": ["r²SCAN relaxation (20 atoms, 32 k-points, 5 steps): 15 s on 4 vCPUs (AMD EPYC).", "r²SCAN relaxation, 5 runs (20 atoms): from 8 s (36 k-points, 2 steps) to 20 s (36 k-points, 8 steps) on 16 vCPUs (AMD EPYC), summing to 84 s.", "r²SCAN single point (20 atoms, 150 k-points): 22 s on 4 vCPUs (AMD EPYC).", "r²SCAN single point (20 atoms, 150 k-points): 14 s on 16 vCPUs (AMD EPYC).", "r²SCAN single point with band energies, 7 runs (20 atoms): from 7 s (36 k-points, bands at 15 k-points) to 16 s (36 k-points, bands at 129 k-points) on 16 vCPUs (AMD EPYC), summing to 77 s.", "r²SCAN single point with band energies (20 atoms, 32 k-points, bands at 4 k-points): 12 s on 4 vCPUs (AMD EPYC).", "r²SCAN single point with Berry-phase polarisation, 6 runs (20 atoms, 75 k-points): 13 to 27 s each on 4 vCPUs (AMD EPYC), summing to 2.4 min.", "r²SCAN single point with Berry-phase polarisation, 20 runs (20 atoms): from 14 s to 38 s (both of those: 144 k-points) on 16 vCPUs, summing to 7.9 min.", "The learned potential PET-OMat, screening of polarisation-switching paths (20 atoms, 3 paths): 17 s on 4 vCPUs (AMD EPYC).", "Together these used 3.1 vCPU-hours."]}}